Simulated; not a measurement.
{"formula": "ZnBeTe2", "space_group": "Pna2_1", "property": "Raman spectrum", "method": {"name": "harmonic modes at Γ, from force constants by displacements in r²SCAN+rVV10, and Born charges and Raman tensors by perturbation theory in r²SCAN, with Placzek's formula for a powder's areas at 532 nm and 300 K, off resonance", "program": "The DFT code, with our own scripts for the modes, their symmetries and their areas", "known_error": "In our tests on 40 insulators, half of 110 measured Raman lines were met within 1.4%, and nine in ten within 7%; the line of largest area was the one that is measured strongest in 8 of 10 crystals (whose spectra we took from memory), and no efficiency was set against a measured one."}, "notes": ["Strongest means of largest area. Widths aren't calculated, and a narrow line may stand taller.", "Only a few kinds of bond are examined in naming a mode's motion, so it may also stretch others.", "Stability away from Γ wasn't calculated.", "The values leave out spin–orbit coupling.", "The remaining notes are on the crystal's structure and ground state.", "The gap in r²SCAN+rVV10 is typically 20 to 30% too narrow, by our tests.", "With spin–orbit coupling a gap in r²SCAN+rVV10 is usually too narrow, so it needn't be nearer the real one than the gap without."], "caution": "Some of these results are doubtful; see the notes after them.", "values": {"lines_allowed_by_symmetry": 45, "strongest_line_cm-1": 136, "strongest_line_percent_of_area": 37, "strongest_line_efficiency_1e-9_per_cm_per_sr": 460, "total_efficiency_1e-9_per_cm_per_sr": 1200, "lines": [{"frequency_cm-1": 52, "symmetry": "A2", "area_percent_of_strongest": "<1", "kinetic_energy_and_motion": "Te 71%, Zn 27%"}, {"frequency_cm-1": 52, "symmetry": "B1", "area_percent_of_strongest": "<1", "kinetic_energy_and_motion": "Te 71%, Zn 28%"}, {"frequency_cm-1": 52, "symmetry": "A1", "area_percent_of_strongest": "<1", "kinetic_energy_and_motion": "Te 69%, Zn 30%"}, {"frequency_cm-1": 68, "symmetry": "A1", "area_percent_of_strongest": 6, "kinetic_energy_and_motion": "Te 62%, Zn 37%"}, {"frequency_cm-1": 72, "symmetry": "A2", "area_percent_of_strongest": 2, "kinetic_energy_and_motion": "Te 59%, Zn 41%"}, {"frequency_cm-1": 77, "symmetry": "B1", "area_percent_of_strongest": "<1", "kinetic_energy_and_motion": "Te 70%, Zn 28%"}, {"frequency_cm-1": 78, "symmetry": "B2", "area_percent_of_strongest": 2, "kinetic_energy_and_motion": "Te 64%, Zn 35%"}, {"frequency_cm-1": 85, "symmetry": "A2", "area_percent_of_strongest": "<1", "kinetic_energy_and_motion": "Te 79%, Zn 18%"}, {"frequency_cm-1": 88, "symmetry": "A1", "area_percent_of_strongest": 32, "kinetic_energy_and_motion": "Te 85%"}, {"frequency_cm-1": 90, "symmetry": "B2", "area_percent_of_strongest": "<1", "kinetic_energy_and_motion": "Te 57%, Zn 42%"}, {"frequency_cm-1": 96, "symmetry": "A2", "area_percent_of_strongest": 5, "kinetic_energy_and_motion": "Te 79%, Zn 18%"}, {"frequency_cm-1": 99, "symmetry": "B1", "area_percent_of_strongest": 9, "kinetic_energy_and_motion": "Te 75%, Zn 21%"}, {"frequency_cm-1": 105, "symmetry": "A1", "area_percent_of_strongest": 38, "kinetic_energy_and_motion": "Te 79%, Zn 18%"}, {"frequency_cm-1": 111, "symmetry": "B2", "area_percent_of_strongest": 2, "kinetic_energy_and_motion": "Te 81%, Zn 15%"}, {"frequency_cm-1": 119, "symmetry": "B1", "area_percent_of_strongest": 1, "kinetic_energy_and_motion": "Te 87%"}, {"frequency_cm-1": 119, "symmetry": "A2", "area_percent_of_strongest": "<1", "kinetic_energy_and_motion": "Te 87%"}, {"frequency_cm-1": 134, "symmetry": "A2", "area_percent_of_strongest": "<1", "kinetic_energy_and_motion": "Te 95%"}, {"frequency_cm-1": 135, "symmetry": "B2", "area_percent_of_strongest": "<1", "kinetic_energy_and_motion": "Te 99%"}, {"frequency_cm-1": 136, "symmetry": "A1", "area_percent_of_strongest": 100, "kinetic_energy_and_motion": "Te 99%"}, {"frequency_cm-1": 145, "symmetry": "B2", "area_percent_of_strongest": "<1", "kinetic_energy_and_motion": "Te 99%"}, {"frequency_cm-1": 152, "symmetry": "B1", "area_percent_of_strongest": "<1", "kinetic_energy_and_motion": "Te 95%"}, {"frequency_cm-1": 178, "symmetry": "A1", "area_percent_of_strongest": "<1", "kinetic_energy_and_motion": "Zn 68%, Te 32%"}, {"frequency_cm-1": 180, "symmetry": "B2", "area_percent_of_strongest": "<1", "kinetic_energy_and_motion": "Zn 70%, Te 30%"}, {"frequency_cm-1": 180, "symmetry": "A2", "area_percent_of_strongest": "<1", "kinetic_energy_and_motion": "Zn 63%, Te 37%"}, {"frequency_cm-1": 182, "symmetry": "B1", "area_percent_of_strongest": "<1", "kinetic_energy_and_motion": "Zn 64%, Te 36%"}, {"frequency_cm-1": 183, "symmetry": "A1", "area_percent_of_strongest": "<1", "kinetic_energy_and_motion": "Zn 59%, Te 41%"}, {"frequency_cm-1": 184, "symmetry": "B1", "area_percent_of_strongest": "<1", "kinetic_energy_and_motion": "Zn 60%, Te 40%"}, {"frequency_cm-1": 185, "symmetry": "B2", "area_percent_of_strongest": "<1", "kinetic_energy_and_motion": "Zn 63%, Te 37%"}, {"frequency_cm-1": 185, "symmetry": "A1", "area_percent_of_strongest": 3, "kinetic_energy_and_motion": "Zn 56%, Te 44%"}, {"frequency_cm-1": 187, "symmetry": "A2", "area_percent_of_strongest": 2, "kinetic_energy_and_motion": "Zn 61%, Te 39%"}, {"frequency_cm-1": 188, "symmetry": "A2", "area_percent_of_strongest": "<1", "kinetic_energy_and_motion": "Zn 56%, Te 44%"}, {"frequency_cm-1": 189, "symmetry": "B1", "area_percent_of_strongest": "<1", "kinetic_energy_and_motion": "Zn 64%, Te 36%"}, {"frequency_cm-1": 189, "symmetry": "B2", "area_percent_of_strongest": "<1", "kinetic_energy_and_motion": "Zn 53%, Te 47%"}, {"frequency_cm-1": 421, "symmetry": "B2", "area_percent_of_strongest": "<1", "kinetic_energy_and_motion": "Be 96%; stretches Be–Te"}, {"frequency_cm-1": 425, "symmetry": "A1", "area_percent_of_strongest": 1, "kinetic_energy_and_motion": "Be 96%; stretches Be–Te"}, {"frequency_cm-1": 426, "symmetry": "B1", "area_percent_of_strongest": 3, "kinetic_energy_and_motion": "Be 94%; stretches Be–Te"}, {"frequency_cm-1": 430, "symmetry": "A2", "area_percent_of_strongest": "<1", "kinetic_energy_and_motion": "Be 95%; stretches Be–Te"}, {"frequency_cm-1": 433, "symmetry": "A1", "area_percent_of_strongest": 10, "kinetic_energy_and_motion": "Be 95%; stretches Be–Te"}, {"frequency_cm-1": 435, "symmetry": "A2", "area_percent_of_strongest": 5, "kinetic_energy_and_motion": "Be 96%; stretches Be–Te"}, {"frequency_cm-1": 442, "symmetry": "A1", "area_percent_of_strongest": 16, "kinetic_energy_and_motion": "Be 96%; stretches Be–Te"}, {"frequency_cm-1": 445, "symmetry": "B2", "area_percent_of_strongest": 3, "kinetic_energy_and_motion": "Be 97%; stretches Be–Te"}, {"frequency_cm-1": 449, "symmetry": "B1", "area_percent_of_strongest": 2, "kinetic_energy_and_motion": "Be 96%; stretches Be–Te"}, {"frequency_cm-1": 461, "symmetry": "B2", "area_percent_of_strongest": 4, "kinetic_energy_and_motion": "Be 97%; stretches Be–Te"}, {"frequency_cm-1": 463, "symmetry": "A2", "area_percent_of_strongest": 10, "kinetic_energy_and_motion": "Be 98%; stretches Be–Te"}, {"frequency_cm-1": 465, "symmetry": "B1", "area_percent_of_strongest": 3, "kinetic_energy_and_motion": "Be 98%; stretches Be–Te"}], "optical_modes_by_where_symmetry_allows_them": {"Raman": "12A2", "Raman and infrared": "11A1 + 11B1 + 11B2"}, "mean_electronic_permittivity": 7.3}, "structure": {"cell": {"a": 7.128, "b": 8.268, "c": 6.81}, "sites": [["Zn", "4a", 0.0863, 0.1241, 0], ["Be", "4a", 0.0787, 0.6257, 0.0017], ["Te", "4a", 0.071, 0.6132, 0.6414], ["Te", "4a", 0.0955, 0.1368, 0.6142]], "relaxed_in": "r²SCAN+rVV10", "starting_structure": "a calculated one from the Alexandria database"}, "ground_state": {"method": "r²SCAN+rVV10", "program": "dft", "energy_above_hull_meV_per_atom": 10, "magnetic_order": "none"}, "notes_on_the_results": {"notes": ["In the vibration at 136 cm⁻¹, with the largest move of an atom taken as 0.1 Å, the first-order changes of length include +0.05 to +0.06 Å for Be–Te (2.44 to 2.46 Å long) and −0.07 to −0.05 Å for Zn–Te (2.63 Å long).", "For the three strongest lines, the sites with at least 15% of the kinetic energy are: Te2 (53%) and Te1 (47%) in the A1 line at 136 cm⁻¹; Te1 (66%) and Zn (18%) in the A1 line at 105 cm⁻¹; Te2 (76%) in the A1 line at 88 cm⁻¹. An element's sites are numbered in the structure's order.", "With a least direct gap of only 2.30 eV in r²SCAN+rVV10, the Raman strengths are rough, and in our test a gap of 1.2 eV gave ZnO the wrong strongest line. They grow fast as a gap narrows, so any error in the gap shows in them, and a laser of 2.33 eV that is near the real gap, or above it, gives other strengths, by resonance.", "Polar modes are given at their transverse frequencies, with only the Raman area that is scattered within about 15 cm⁻¹ of those. Their longitudinal and oblique waves scatter at other frequencies, up to 474 cm⁻¹, and are left out of the lines, the total and the shares."]}, "run_times": {"this_property": ["r²SCAN+rVV10 finite-difference Γ-point phonons with their ground state (16 atoms, 36 k-points): 1.8 min on 16 vCPUs (AMD EPYC).", "r²SCAN DFPT permittivity and Born charges with their ground state (16 atoms, 36 k-points, 100-point k-mesh for the density and further k-points of its own for the field's response): 2.2 min on 16 vCPUs (Intel Xeon).", "r²SCAN DFPT Raman tensors and χ⁽²⁾ with their ground state (16 atoms, 48 k-points, 150-point k-mesh for the density and further k-points of its own for the field's response): 27 min on 16 vCPUs (Intel Xeon).", "Together these used 8.3 vCPU-hours."]}}